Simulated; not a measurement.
{"material": "AlN with Sc on 16.7% of the cation sites, with the dopants filling adjacent basal planes in turn, stress-free", "wanted": "its permittivity, stiffness and piezoelectric constants", "series": ["AlN with 8 Sc on cation sites, in a cell of 48 formula units, stress-free: the dopants' arrangement changes", "AlN with 8 X on cation sites, in a cell of 48 formula units, with the dopants filling adjacent basal planes in turn, stress-free: the element X changes", "AlN with n Sc on cation sites, in a cell of 48 formula units, with the dopants filling adjacent basal planes in turn, stress-free: the number n changes"], "method": "Plane-wave PAW DFT in our DFT code, at 0 K, in a neutral periodic cell of 48 formula units, Al40Sc8N48, with a smooth cutoff centred at 570 eV (510 in HSE06). Structures were searched with the learned potential PET-MAD, and relaxed on the forces of r²SCAN+rVV10. The cell's a and c are relaxed, and it keeps its hexagonal shape. Values in r²SCAN, PBEsol, LDA and HSE06 are each relaxed again in that functional, on its own lattice. Gaps are between the last filled and the first empty level on four k-points that include Γ, after a search for lower electronic states. Optical permittivities and Born charges are by perturbation theory, on k-points that our DFT code refines. The ions' harmonic response, the stiffness and the Berry phases are by finite differences on the k-point (¼, ¼, ¼), and in HSE06 on those four points.", "definitions": "Permittivities are relative and at fixed strain, stiffnesses are at fixed field, and piezoelectric constants are the proper ones. All are those of one domain, with no part from moving walls, hopping defects or a change of phase. Axis 3 is c, from a cation to the anion that it bonds along c, and the tensors are averaged about it. d33f = e33/C33 and e31f = e31 − e33·C13/C33 are a clamped film's, kt² = e33²/(e33² + ε₀·ε33·C33), and the sound speed is the longitudinal one at open circuit. The effective polar frequency is that at which one vibration with all the Born charges' strength would give the ions' part of the permittivity. The shifts are means along axis 3, for a field or a strain along it, and linearity is tested only there. Coordinations are Hoppe's effective ones.", "known_errors": ["Mean errors of r²SCAN+rVV10 against measurements at room temperature, with marks that were set beforehand: undoped wurtzites' stiffness, 5% on 15 values (mark 10%); undoped wurtzites' piezoelectric constants, 17% on 6 values (mark 20%); undoped wurtzites' static permittivity, 8% on 5 values (mark 15%); AlScN's stiffness, 5% on 14 values (mark 10%) and 8% on 6 changes with doping (mark 50%); AlScN's piezoelectric constants e, 10% on 11 values (mark 20%) and 22% on 2 changes with doping (mark 50%); AlScN's piezoelectric constants d, 13% on 7 values (mark 30%); d33 in wurtzite alloys other than AlScN, 57% on 4 values (mark 30%), which misses; their gain in d33, 37% on 6 changes with doping (mark 50%); AlN alloys' coupling, 36% on 7 values (mark 30%) and 65% on 2 changes with doping (mark 50%), which misses; AlN alloys' sound speed, 6% on 5 values (mark 7%) and 20% on 3 changes with doping (mark 50%); AlN alloys' static permittivity, 19% on 8 values (mark 20%); wurtzites' optical permittivity, 12% on 11 values (mark 10%) and 37% on 5 changes with doping (mark 50%), which misses.", "For AlN and its alloys alone, the sizes were off by these amounts: static permittivity −35 to +15% (9 values); constants e −13 to +24% (14 values); constants d −22 to +28% (9 values); coupling −4 to +94% (7 values); stiffness −16 to +14% (19 values); optical permittivity −6 to −3% (3 values).", "Most alloys' measured values are films' or resonators', and laboratories differ by up to about half, so that error may not all be the method's. Strained films, GaN's piezoelectric constants and hosts other than AlN, GaN and ZnO weren't checked against measurements.", "Against denser k-meshes, in three alloys, the semilocal permittivities, stiffnesses and e33 moved by 0.2% at most, and the shears' e by under 2%.", "In 8 polar cells VASP, along our DFT code's patterns of shifts, differed on average by 12.6% in the ions' part of ε33, 1.2% in e33 and 0.3% in C33.", "In 12 nitride alloys, the standard deviation between two or three quasi-random arrangements was 0 to 8% in e33, 1 to 12% in d33f and 0 to 5% in ε33."], "phases": {"wurtzite": {"static_permittivity_33": {"r²SCAN+rVV10": 10.03, "r²SCAN": 10.07, "PBEsol": 10.8, "LDA": 10.55, "HSE06": 9.96}, "static_permittivity_11": {"r²SCAN+rVV10": 8.78, "r²SCAN": 8.81, "PBEsol": 9.31, "LDA": 9.11, "HSE06": 8.65}, "optical_permittivity_33": {"r²SCAN+rVV10": 4.73, "r²SCAN": 4.71, "PBEsol": 5.17, "LDA": 5.09, "HSE06": 4.58}, "optical_permittivity_11": {"r²SCAN+rVV10": 4.66, "r²SCAN": 4.64, "PBEsol": 5.06, "LDA": 4.99, "HSE06": 4.49}, "e33_C_per_m2": {"r²SCAN+rVV10": 1.55, "r²SCAN": 1.5, "PBEsol": 1.64, "LDA": 1.71, "HSE06": 1.56}, "e31_C_per_m2": {"r²SCAN+rVV10": -0.55, "r²SCAN": -0.53, "PBEsol": -0.59, "LDA": -0.61, "HSE06": -0.56}, "e15_C_per_m2": {"r²SCAN+rVV10": -0.36, "r²SCAN": -0.34, "PBEsol": -0.37, "LDA": -0.38, "HSE06": -0.35}, "d33_pm_per_V": {"r²SCAN+rVV10": 7.1, "r²SCAN": 6.8, "PBEsol": 8.5, "LDA": 8.6, "HSE06": 7.2}, "d31_pm_per_V": {"r²SCAN+rVV10": -2.9, "r²SCAN": -2.7, "PBEsol": -3.5, "LDA": -3.5, "HSE06": -2.9}, "d15_pm_per_V": {"r²SCAN+rVV10": -3.9, "r²SCAN": -3.6, "PBEsol": -4.2, "LDA": -4.3, "HSE06": -3.7}, "d33f_pm_per_V": {"r²SCAN+rVV10": 4.88, "r²SCAN": 4.71, "PBEsol": 5.64, "LDA": 5.65, "HSE06": 4.97}, "e31f_C_per_m2": {"r²SCAN+rVV10": -1.14, "r²SCAN": -1.09, "PBEsol": -1.26, "LDA": -1.33, "HSE06": -1.16}, "thickness_coupling_kt2_percent": {"r²SCAN+rVV10": 7.8, "r²SCAN": 7.3, "PBEsol": 8.8, "LDA": 9.4, "HSE06": 8.1}, "C33_GPa": {"r²SCAN+rVV10": 317, "r²SCAN": 318, "PBEsol": 291, "LDA": 303, "HSE06": 315}, "C11_GPa": {"r²SCAN+rVV10": 354, "r²SCAN": 353, "PBEsol": 331, "LDA": 347, "HSE06": 355}, "C12_GPa": {"r²SCAN+rVV10": 133, "r²SCAN": 130, "PBEsol": 130, "LDA": 138, "HSE06": 133}, "C13_GPa": {"r²SCAN+rVV10": 121, "r²SCAN": 118, "PBEsol": 119, "LDA": 127, "HSE06": 121}, "C44_GPa": {"r²SCAN+rVV10": 93, "r²SCAN": 94, "PBEsol": 87, "LDA": 90, "HSE06": 96}, "sound_speed_along_c_km_per_s": {"r²SCAN+rVV10": 10.18, "r²SCAN": 10.17, "PBEsol": 9.82, "LDA": 9.93, "HSE06": 10.16}, "gap_eV": {"r²SCAN+rVV10": 3.96, "r²SCAN": 3.98, "PBEsol": 3.53, "LDA": 3.5, "HSE06": 4.92}, "lattice_constants_A": {"r²SCAN+rVV10": [3.168, 5.057], "r²SCAN": [3.172, 5.065], "PBEsol": [3.175, 5.056], "LDA": [3.149, 5.015], "HSE06": [3.17, 5.051]}, "what_explains_them_in_r²SCAN+rVV10": {"c_over_a": 1.596, "mean_u": 0.3828, "least_and_most_buckling_of_a_column_A": [0.51, 0.65], "volume_per_cation_site_A3": 21.97, "density_g_per_cm3": 3.325, "by_element": {"Al": {"coordination": 4.0, "bond_A": 1.905, "bader_charge_e": 2.5, "born_charge_11_33_e": [2.56, 2.76], "shift_against_N_pm_per_MV_per_cm": 0.22, "shift_against_N_pm_per_percent_of_strain": 0.93}, "Sc": {"coordination": 3.9, "bond_A": 2.028, "bader_charge_e": 1.85, "born_charge_11_33_e": [3.15, 2.79], "shift_against_N_pm_per_MV_per_cm": 0.26, "shift_against_N_pm_per_percent_of_strain": 1.47}, "N": {"coordination": 3.9, "bond_A": 1.919, "bader_charge_e": -2.39, "born_charge_11_33_e": [-2.66, -2.77]}}, "effective_polar_frequency_11_33_per_cm": [638, 586], "ions'_part_of_the_permittivity_33": {"linear": 5.3, "between fields of ±1 MV/cm": 5.3}, "with_the_ions_clamped": {"e33_C_per_m2": -0.51, "C33_GPa": 418}, "ions'_part_of_e33_C_per_m2": {"linear": 2.06, "between strains of ±0.5%": 2.06}}}}, "changes": {"from": "AlN with Sc on 16.7% of the cation sites, stress-free", "the wurtzite phase's static permittivity along c": {"r²SCAN+rVV10": -0.89, "r²SCAN": -0.87, "PBEsol": -0.86, "LDA": -0.86, "HSE06": -0.9, "methods_agree_on_the_sign": "yes"}, "the wurtzite phase's e33, in C/m²": {"r²SCAN+rVV10": -0.44, "r²SCAN": -0.42, "PBEsol": -0.44, "LDA": -0.47, "HSE06": -0.45, "methods_agree_on_the_sign": "yes"}, "the wurtzite phase's d33 with its plane clamped, in pm/V": {"r²SCAN+rVV10": -2.1, "r²SCAN": -2.0, "PBEsol": -2.35, "LDA": -2.45, "HSE06": -2.14, "methods_agree_on_the_sign": "yes"}, "the wurtzite phase's thickness coupling kt², in %": {"r²SCAN+rVV10": -4.8, "r²SCAN": -4.5, "PBEsol": -5.0, "LDA": -5.5, "HSE06": -4.8, "methods_agree_on_the_sign": "yes"}, "the wurtzite phase's C33, in GPa": {"r²SCAN+rVV10": 32, "r²SCAN": 31, "PBEsol": 31, "LDA": 34, "HSE06": 32, "methods_agree_on_the_sign": "yes"}}, "r²SCAN+rVV10_structure_of_the_wurtzite_phase": {"cell_A": [[9.502, 0.0, 0.0], [0.0, 10.973, 0.0], [0.0, 0.0, 10.113]], "fractional_positions": {"Al": "0.9992 0.0061 0.9987; 0.1625 0.2475 0.9990; 0.9996 0.1669 0.2493; 0.1667 0.4154 0.2582; 0.9997 0.0025 0.5003; 0.1647 0.2486 0.5001; 0.9995 0.1673 0.7497; 0.1651 0.4128 0.7432; 0.0002 0.6658 0.2625; 0.1656 0.9178 0.2584; 0.9988 0.4978 0.5002; 0.1661 0.7514 0.5010; 0.0000 0.6655 0.7396; 0.1636 0.9197 0.7434; 0.3329 0.1676 0.2576; 0.5008 0.4174 0.2577; 0.3326 0.0009 0.5012; 0.5002 0.2505 0.5009; 0.3306 0.1685 0.7436; 0.5021 0.4181 0.7436; 0.3330 0.6667 0.2622; 0.5000 0.9167 0.2621; 0.3328 0.4988 0.5010; 0.5011 0.7490 0.5016; 0.3323 0.6669 0.7403; 0.5011 0.9170 0.7404; 0.8347 0.2496 0.9989; 0.6674 0.1674 0.2584; 0.8320 0.4156 0.2540; 0.6680 0.0007 0.5004; 0.8349 0.2500 0.5000; 0.6698 0.1678 0.7429; 0.8308 0.4143 0.7467; 0.6689 0.4965 0.9983; 0.6672 0.6655 0.2578; 0.8349 0.9168 0.2583; 0.6677 0.4990 0.5005; 0.8330 0.7503 0.5012; 0.6680 0.6634 0.7439; 0.8362 0.9187 0.7434", "Sc": "0.9967 0.4934 0.9983; 0.1631 0.7544 0.9983; 0.3305 0.0035 0.9971; 0.5028 0.2529 0.9960; 0.3313 0.4975 0.9967; 0.5023 0.7467 0.9972; 0.6727 0.0029 0.9990; 0.8359 0.7497 0.9969", "N": "0.9999 0.9998 0.1912; 0.1672 0.2501 0.1914; 0.9995 0.1670 0.4378; 0.1663 0.4148 0.4458; 0.9996 0.0037 0.6864; 0.1638 0.2479 0.6862; 0.9982 0.1689 0.9413; 0.1640 0.4023 0.9286; 0.0003 0.4998 0.2069; 0.1663 0.7501 0.2085; 0.9998 0.6658 0.4499; 0.1652 0.9184 0.4458; 0.9982 0.4974 0.6894; 0.1659 0.7523 0.6886; 0.0013 0.6619 0.9240; 0.1535 0.9269 0.9290; 0.3337 0.0001 0.2068; 0.5003 0.2504 0.2054; 0.3326 0.1677 0.4456; 0.5009 0.4172 0.4455; 0.3328 0.0009 0.6899; 0.5001 0.2502 0.6906; 0.3223 0.1752 0.9296; 0.5104 0.4241 0.9292; 0.3331 0.5004 0.2066; 0.4999 0.7499 0.2074; 0.3330 0.6665 0.4497; 0.5001 0.9167 0.4497; 0.3321 0.4984 0.6898; 0.5017 0.7487 0.6897; 0.3301 0.6676 0.9250; 0.5025 0.9179 0.9258; 0.6669 0.9999 0.2083; 0.8323 0.2498 0.1909; 0.6678 0.1678 0.4461; 0.8321 0.4153 0.4417; 0.6684 0.0009 0.6887; 0.8359 0.2499 0.6870; 0.6794 0.1725 0.9283; 0.8214 0.4078 0.9347; 0.6666 0.4998 0.1917; 0.8344 0.7496 0.2066; 0.6674 0.6652 0.4455; 0.8351 0.9172 0.4458; 0.6682 0.4986 0.6860; 0.8326 0.7510 0.6899; 0.6707 0.6530 0.9299; 0.8469 0.9230 0.9292"}}, "run_times": ["one phase's search with PET-MAD, and its r²SCAN+rVV10 relaxations in our DFT code, 2 runs (96 atoms): 97 to 176 s each on 8 vCPUs (AMD EPYC).", "r²SCAN+rVV10 relaxations and responses to fields and strains, for 1 phase, in our DFT code (96 atoms): 795 s on 16 vCPUs (AMD EPYC).", "the phases relaxed again in r²SCAN, in our DFT code, with steps from PET-MAD (96 atoms): 47 s on 8 vCPUs (AMD EPYC).", "r²SCAN relaxations and responses to fields and strains, for 1 phase, in our DFT code (96 atoms): 425 s on 16 vCPUs (AMD EPYC).", "the phases relaxed again in PBEsol, in our DFT code, with steps from PET-MAD (96 atoms): 46 s on 8 vCPUs (AMD EPYC).", "PBEsol relaxations and responses to fields and strains, for 1 phase, in our DFT code (96 atoms): 301 s on 16 vCPUs (AMD EPYC).", "the phases relaxed again in LDA, in our DFT code, with steps from PET-MAD (96 atoms): 50 s on 8 vCPUs (AMD EPYC).", "LDA relaxations and responses to fields and strains, for 1 phase, in our DFT code (96 atoms): 193 s on 16 vCPUs (AMD EPYC).", "HSE06 relaxations and responses to fields and strains, for 1 phase, in our DFT code (96 atoms): 108 s on one H200."]}